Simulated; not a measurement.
{"material": "GaN with Y on 8.33% of the cation sites, as a (0001) film at +2% biaxial strain", "series": ["GaN with 4 X on cation sites, in a cell of 48 formula units, as a film at +2% strain: the element X changes", "Wurtzites with 4 Y on cation sites, in a cell of 48 formula units, as a film at +2% strain: the host changes", "GaN with 4 Y on cation sites, in a cell of 48 formula units, as a film: the strain changes", "GaN with n Y on cation sites, in a cell of 48 formula units, as a film at +2% strain: the number n changes"], "method": "Plane-wave PAW DFT in our DFT code, with static nuclei, in a neutral periodic cell of 48 formula units, Ga44Y4N48. Structures were searched with the learned potential PET-MAD, which also proposed the steps, and relaxed on r²SCAN+rVV10's forces at the k-point (¼, ¼, ¼). Values in r²SCAN, PBEsol and LDA are each relaxed again in that functional, on its own lattice, and HSE06's are single points on the r²SCAN+rVV10 structures. Energies, gaps and charges are taken on four k-points that include Γ, after a search for lower electronic states, which also tries spin in the main method, and in the others if the gap is narrow. A gap is between the last filled and the first empty level there, a defect's included. The smooth cutoff is centred at 570 eV, or 510 eV in HSE06. The film is a bulk cell with no surfaces, whose plane is held at this strain from the same composition's stress-free wurtzite phase (positive is tensile). Its height is free. The cations are in one fixed quasi-random arrangement. Coordinations are Hoppe's effective ones, with their weighted bond lengths. The layered structure is the wurtzite's own cell, relaxed with each column's mean buckling held at zero, so it needn't be a minimum. Two cells' levels are lined up by the mean electrostatic potential at their N atoms. There is no vibrational, surface or interface energy.", "known_errors": ["The checks against measurements give mean differences, for r²SCAN+rVV10 unless another method is named. Our marks were set beforehand. A value's is in brackets, and changes between compositions or stresses have to be within 50% of their size, with 80% going the right way.", "The lattice constant a, against AlScN and GaScN films: 0.8% off on 13 values (mark 1%); the changes are 31% off; 9 of 9 go the right way. This met our marks.", "The ratio c/a, against AlScN, AlBN, GaScN and ZnMgO films: 0.9% off on 20 values (mark 1.5%); the changes are 33% off; 12 of 12 go the right way. This met our marks.", "The HSE06 gap, against AlScN, AlBN, AlYN and ZnMgO films: 12% off on 13 values (mark 10%); the changes are 39% off; 7 of 8 go the right way. This missed our marks.", "The dopant's share past which rock salt is lower than wurtzite, against where it first appears in films: 33% off on 4 values (mark 25%). This missed our marks. It's 49% against 35 to 40% in AlScN, 37% against 58% in ZnMgO, and 19% against 30% in AlCrN.", "Other dopants weren't checked, nor the effects of vacancies or strain.", "VASP's r²SCAN+rVV10 differs by 1% on 7 energies (of 339 meV per formula unit on average).", "In undoped crystals, on 33 energies (of 350 meV per formula unit on average), the differences from the RPA are 3% for r²SCAN+rVV10, 5% for r²SCAN, 9% for PBEsol, 6% for LDA and 4% for HSE06.", "A doped cell's stress-free phases are searched twice, the second time harder. So a lower form may remain.", "Another quasi-random arrangement of the dopants changed 36 energies between phases by 5% on average, and 27 meV per formula unit at most."], "energy_over_the_wurtzite_phase_meV_per_formula_unit": {"layered hexagonal (held flat)": {"r²SCAN+rVV10": 416.5, "r²SCAN": 416.7, "PBEsol": 393.2, "LDA": 411.0, "HSE06": 421.5, "methods_agree_on_the_sign": "yes"}}, "lowest_of_these": {"r²SCAN+rVV10": "wurtzite", "r²SCAN": "wurtzite", "PBEsol": "wurtzite", "LDA": "wurtzite", "HSE06": "wurtzite"}, "changes": {"from": "GaN with Y on 8.33% of the cation sites, as a (0001) film at 0% biaxial strain", "the layered hexagonal (held flat) phase's energy over the wurtzite phase's, in meV per formula unit": {"r²SCAN+rVV10": -91.3, "r²SCAN": -82.4, "PBEsol": -87.7, "LDA": -94.8, "HSE06": -84.1, "methods_agree_on_the_sign": "yes"}, "the wurtzite phase's gap, in eV": {"r²SCAN+rVV10": -0.29, "r²SCAN": -0.29, "PBEsol": -0.28, "LDA": -0.29, "HSE06": -0.3, "methods_agree_on_the_sign": "yes"}, "the wurtzite phase's last filled and first empty levels, in eV": {"HSE06": [0.14, -0.16]}}, "phases": {"wurtzite": {"search": "PET-MAD relaxed 17 starts, of which 17 kept this phase, and r²SCAN+rVV10 refined 1.", "r²SCAN+rVV10": {"a_A": 3.296, "c_A": 5.143, "c_over_a": 1.56, "mean_u": 0.3855, "least_and_most_buckling_of_a_column_A": [0.43, 0.63], "volume_per_cation_site_A3": 24.2, "by_element": {"Ga": {"coordination": 4.0, "bond_A": 1.97, "bader_charge_e": 1.65}, "Y": {"coordination": 4.1, "bond_A": 2.226, "bader_charge_e": 2.02}, "N": {"coordination": 3.9, "bond_A": 1.979, "bader_charge_e": -1.68}}, "mean_stress_in_the_plane_GPa": 7.2}, "r²SCAN": {"a_A": 3.304, "c_A": 5.156}, "PBEsol": {"a_A": 3.3, "c_A": 5.151}, "LDA": {"a_A": 3.27, "c_A": 5.104}, "gap_eV": {"r²SCAN+rVV10": 2.06, "r²SCAN": 2.05, "PBEsol": 1.62, "LDA": 1.84, "HSE06": 2.91}}, "layered hexagonal (held flat)": {"r²SCAN+rVV10": {"a_A": 3.296, "c_A": 4.881, "c_over_a": 1.481, "mean_u": 0.5, "least_and_most_buckling_of_a_column_A": [0.0, 0.0], "volume_per_cation_site_A3": 22.96, "by_element": {"Ga": {"coordination": 3.2, "bond_A": 1.897, "bader_charge_e": 1.69}, "Y": {"coordination": 4.4, "bond_A": 2.2, "bader_charge_e": 1.99}, "N": {"coordination": 3.1, "bond_A": 1.904, "bader_charge_e": -1.71}}, "mean_stress_in_the_plane_GPa": -8.0}, "r²SCAN": {"a_A": 3.304, "c_A": 4.929}, "PBEsol": {"a_A": 3.3, "c_A": 4.886}, "LDA": {"a_A": 3.27, "c_A": 4.834}, "gap_eV": {"r²SCAN+rVV10": 1.95, "r²SCAN": 1.92, "PBEsol": 1.49, "LDA": 1.75, "HSE06": 2.76}, "last_filled_and_first_empty_levels'_shifts_from_the_wurtzite_phase_eV": {"HSE06": [0.4, 0.26]}}}, "r²SCAN+rVV10_structure_of_the_wurtzite_phase": {"cell_A": [[9.889, 0.0, 0.0], [0.0, 11.418, 0.0], [0.0, 0.0, 10.287]], "fractional_positions": {"Ga": "0.9994 0.0023 0.0002; 0.1652 0.2505 0.9987; 0.0013 0.1665 0.2515; 0.1558 0.4138 0.2473; 0.9934 0.9996 0.5018; 0.1598 0.2520 0.5019; 0.9998 0.1674 0.7502; 0.1635 0.4195 0.7532; 0.9985 0.5006 0.0003; 0.1646 0.7496 0.9999; 0.0030 0.6675 0.2516; 0.1577 0.9153 0.2469; 0.9929 0.4978 0.5019; 0.1580 0.7542 0.5021; 0.0002 0.6657 0.7500; 0.1633 0.9167 0.7558; 0.3321 0.0004 0.0047; 0.5003 0.2472 0.0041; 0.3296 0.1732 0.2482; 0.5081 0.4062 0.2526; 0.5068 0.2437 0.4980; 0.3311 0.1598 0.7537; 0.3320 0.5011 0.0107; 0.4943 0.7535 0.9951; 0.3284 0.6812 0.2491; 0.5030 0.9200 0.2469; 0.5071 0.7536 0.5061; 0.3271 0.6697 0.7514; 0.5003 0.9173 0.7541; 0.6686 0.0002 0.0000; 0.8344 0.2485 0.0007; 0.6702 0.1633 0.2503; 0.8361 0.4094 0.2514; 0.6749 0.9973 0.5008; 0.8337 0.2485 0.5008; 0.6690 0.1592 0.7504; 0.8392 0.4161 0.7520; 0.6683 0.4933 0.0013; 0.8408 0.7541 0.9984; 0.8391 0.9208 0.2509; 0.6788 0.5003 0.5038; 0.8346 0.7503 0.5043; 0.6728 0.6702 0.7547; 0.8361 0.9174 0.7513", "Y": "0.3325 0.9991 0.4873; 0.4996 0.4133 0.7423; 0.3279 0.5048 0.4732; 0.6668 0.6679 0.2384", "N": "0.0002 0.0050 0.1893; 0.1636 0.2510 0.1879; 0.9982 0.1637 0.4428; 0.1398 0.4077 0.4342; 0.0001 0.0018 0.6931; 0.1673 0.2507 0.6942; 0.0000 0.1672 0.9403; 0.1665 0.4178 0.9461; 0.9958 0.5017 0.1899; 0.1626 0.7506 0.1888; 0.9979 0.6629 0.4432; 0.1415 0.9104 0.4344; 0.0000 0.4996 0.6929; 0.1624 0.7534 0.6933; 0.0007 0.6655 0.9398; 0.1651 0.9168 0.9468; 0.3299 0.0031 0.2012; 0.5014 0.2434 0.1935; 0.3307 0.1893 0.4355; 0.5230 0.4080 0.4478; 0.3299 0.9949 0.7042; 0.5001 0.2245 0.6862; 0.3323 0.1665 0.9453; 0.4961 0.4155 0.9585; 0.3334 0.5018 0.2092; 0.4813 0.7629 0.1811; 0.3328 0.6974 0.4377; 0.5244 0.9101 0.4351; 0.3149 0.5102 0.6902; 0.5006 0.7499 0.6984; 0.3305 0.6661 0.9432; 0.5002 0.9201 0.9439; 0.6704 0.9994 0.1895; 0.8362 0.2457 0.1915; 0.6718 0.1615 0.4404; 0.8343 0.4130 0.4415; 0.6697 0.9951 0.6924; 0.8324 0.2492 0.6920; 0.6674 0.1665 0.9419; 0.8351 0.4140 0.9418; 0.6704 0.4791 0.1888; 0.8545 0.7618 0.1862; 0.6691 0.6653 0.4547; 0.8348 0.9145 0.4417; 0.6875 0.5093 0.6932; 0.8372 0.7531 0.6954; 0.6679 0.6668 0.9515; 0.8346 0.9188 0.9407"}}, "run_times": ["one phase's search with PET-MAD, and its r²SCAN+rVV10 relaxations in our DFT code (96 atoms): 141 s on 4 vCPUs (AMD EPYC).", "one phase's search with PET-MAD, and its r²SCAN+rVV10 relaxations in our DFT code (96 atoms): 112 s on 8 vCPUs (AMD EPYC).", "one phase's r²SCAN+rVV10 relaxations in our DFT code as a clamped film, with starts and steps from PET-MAD (96 atoms): 105 s on 8 vCPUs (AMD EPYC).", "one route's r²SCAN+rVV10 relaxations and elastic bands in our DFT code, with starts and steps from PET-MAD (96 atoms): 809 s on 8 vCPUs (Intel Xeon).", "r²SCAN+rVV10 single points in our DFT code, with a search for lower electronic states and Bader charges (96 atoms): 497 s on 8 vCPUs (AMD EPYC).", "the phases, bands and saddle relaxed again in r²SCAN, in our DFT code, with steps from PET-MAD (96 atoms): 457 s on 8 vCPUs (AMD EPYC).", "r²SCAN single points in our DFT code, with a search for lower electronic states (96 atoms): 474 s on 8 vCPUs (Intel Xeon).", "the phases, bands and saddle relaxed again in PBEsol, in our DFT code, with steps from PET-MAD (96 atoms): 648 s on 8 vCPUs (Intel Xeon).", "PBEsol single points in our DFT code, with a search for lower electronic states (96 atoms): 184 s on 8 vCPUs (Intel Xeon).", "the phases, bands and saddle relaxed again in LDA, in our DFT code, with steps from PET-MAD (96 atoms): 492 s on 8 vCPUs (AMD EPYC).", "LDA single points in our DFT code, with a search for lower electronic states (96 atoms): 85 s on 8 vCPUs (Intel Xeon).", "HSE06 single points in our DFT code, with a search for lower electronic states (96 atoms): 1,609 s on 16 vCPUs (Intel Xeon)."]}